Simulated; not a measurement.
{"formula": "Ti5NiZn4", "space_group": "P4/mmm", "property": "Bader charges", "method": {"name": "r²SCAN, with Bader's analysis of the density", "program": "our DFT code", "known_error": "In our tests on over 100 crystals, our DFT code's and VASP's mean charges of an element differed by 0.01 e in the median, and by about 0.3 e at most, in perchlorates, where our DFT code's match a calculation with all the electrons."}, "notes": ["Sites are numbered by element in the order of the structure's list, and are given only where an element's atoms differ by 0.05 e or more.", "A Bader charge is not an oxidation state: in a salt it's usually smaller, and in an alloy it also counts how the atoms share the space.", "Our own script averages the atoms' charges, and gives any maximum of the density on a bond between two like atoms of a non-metal or metalloid to those atoms.", "Electrons between the atoms, as in an electride, count as an atom's unless the density has a maximum there.", "The remaining notes are on the crystal's structure and ground state.", "r²SCAN can give a metal moments that are too large, or that the real one lacks, and can choose the wrong order."], "caution": "The crystal's structure or ground state is in some doubt; see the notes after the results.", "values": {"mean_charges_e": {"Ti": 1.05, "Ni": -1.3, "Zn": -0.99}, "charges_of_unlike_sites_e": {"Ti1": 1.01, "Ti2": 1.01, "Ti3": 1.12}, "mean_basin_volumes_Å3": {"Ti": 11.8, "Ni": 16.9, "Zn": 18.4}}, "structure": {"cell": {"a": 2.813, "c": 18.91}, "sites": [["Ti", "1a", 0, 0, 0], ["Ti", "2g", 0, 0, 0.2047], ["Ti", "2g", 0, 0, 0.4101], ["Ni", "1d", 0.5, 0.5, 0.5], ["Zn", "2h", 0.5, 0.5, 0.1023], ["Zn", "2h", 0.5, 0.5, 0.3068]], "relaxed_in": "r²SCAN", "starting_structure": "a calculated one from the Alexandria database"}, "ground_state": {"method": "r²SCAN", "program": "our DFT code", "energy_above_hull_meV_per_atom": 28, "magnetic_order": "ferrimagnetic", "kind_of_order_is_decided_in_this_method": false}, "notes_on_the_results": {"notes": ["The remaining notes are on the crystal's structure and ground state.", "The crystal's relaxation moved far from the starting structure.", "The magnetic order is undecided, since the lowest states are too close to rank with confidence."]}, "run_times": {"this_property": ["Our DFT code, r²SCAN single point with Bader charges (10 atoms, 676 k-points, spin-polarised): 29 s on 16 vCPUs (AMD EPYC)."]}}